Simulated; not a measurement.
{"material": "amorphous SiO₂/largely crystalline HfO₂ with an oxide layer of 75% Sm and 25% Zr", "family": "dipole layers between amorphous silica and largely crystalline hafnia", "design": {"dopant": "Zr", "codopant": "Sm", "share": 75}, "added_cations_1e14_per_cm2": {"Sm": 5.44, "Zr": 1.81}, "method": "Learned potentials made this structure. NEP89 quenched the two films, and PET-MAD relaxed them, and then, with every mass set to 25 u, melted the middle of the stack at 5000 K, held it at 3200 K for 4.5 ps, cooled it to 1400 K in 9 ps and then to 100 K, and relaxed it. r²SCAN in our DFT code at 500 eV (PAW, Γ point, dipole correction) then relaxed it for up to 12 steps, towards 0.12 eV/Å. Atoms tagged 0 stayed where the potentials put them, and those tagged 2 moved as one body. The undoped stacks' and crystalline oxides' values were calculated beforehand in our DFT code, with the same PAW files. A threshold shift is the vacuum step of a blank, which is the same stack with a layer of HfO₂, less this stack's. The learned potential is poor for open 4f shells, so it melted Y in place of Sm, and only the DFT relaxation tells the two apart. There Sm is trivalent, with its 4f electrons held in the core, so their levels are left out of the gap.", "check_against_measurements": "This method missed its check: for six elements, differences between mean shifts were 0.32 V off, where 0.25 was allowed and predicting no change gives 0.44. That supports a large change's direction, and not its size. The other quantities are unchecked. No measured shift was compared for Sm. No measured shift was compared for Zr.", "limits": "There is no silicon channel, gate metal or fixed charge, and the layer was put at the interface by hand. The potentials have no explicit long-range electrostatics. PET-MAD's energies favour large dipoles more than r²SCAN's do, so it probably exaggerates differences between layers. The slab's free faces can set its gap. The melt's height is fixed by an assumed volume for each oxide, which the added thickness mostly repeats.", "note": "This is one small glass. Its step scatters from glass to glass by 0.6 to 1.2 V, depending on the layer, so only the mean of many is a prediction. A state's shares are as our DFT code divides it among the atoms, and another division would give other shares.", "caution": "Some of these results are doubtful; see the notes after them.", "zero_of_the_shifts": "The blank only adds HfO₂ to HfO₂, which should shift nothing, yet its vacuum step lies 0.26 ± 0.05 V from that of the stack with no layer, for an unknown cause. So the zero of these shifts is unsure by about that much, and those from the blank were mostly more negative than the measured ones.", "threshold_shift_of_all_cells_V": {"mean": -0.406, "standard_error": 0.067, "cells": 128, "mean_from_the_stack_with_no_layer": -0.142}, "r2SCAN": {"vacuum_step_hafnia_less_silica_eV": -0.904, "slab_gap_eV": 4.344, "highest_filled_state_shares": {"Si": 0.03, "O": 0.95, "Hf": 0.01, "Zr": 0.0, "Sm": 0.01}, "lowest_empty_state_shares": {"Si": 0.0, "O": 0.41, "Hf": 0.56, "Zr": 0.01, "Sm": 0.01}, "threshold_shift_V": 0.283, "largest_force_left_eV_per_angstrom": 0.336, "dopants": {"Sm": {"effective_coordination_number": 5.69, "oxygen_bond_angstrom": 2.369, "share_of_its_oxygens_on_Si": 0.54, "share_of_its_oxygens_on_Hf": 0.57}, "Zr": {"effective_coordination_number": 5.05, "oxygen_bond_angstrom": 2.072, "share_of_its_oxygens_on_Si": 0.18, "share_of_its_oxygens_on_Hf": 0.82}}, "Si_O_Si_bridges": 39, "oxygens_on_one_Si": 18, "O_O_bonds": 0}, "structure_from_the_learned_potentials": {"cell_angstrom": [10.5, 10.5, 30.0], "elements": "Si O O Si Si O O O O Si O O O Si O Si O Si O O O O Si O Si Si Si Si O O Si O O O Si Si Si Si O O O O Si O O O Si O O O O O O O O Si O O O O O O O O O Si O Si O Si O Si O O O Hf O O Hf O Hf Hf Hf O O Hf Hf O Hf O O O Hf O Hf O O O O O Hf Hf O O Hf O Hf O O O O O O Hf Hf O O Hf O O O O O Hf O Hf O O O Hf O Hf O O O Hf Hf O O Hf O O O O O O O O O Zr O Sm O O O Sm Sm O O Zr O Sm Sm Sm O", "tags": "011110101110101011011100011100110011010010000101001111111101111000100001212211212121211222211211112122212211112111122122121122222212211212112121111111111111111111111", "positions_angstrom": [[6.169, 8.598, 8.818], [9.084, 9.619, 12.642], [9.897, 3.276, 9.976], [8.833, 0.668, 12.13], [0.473, 5.341, 15.795], [3.147, 6.063, 7.059], [1.104, 9.149, 13.439], [7.966, 6.501, 6.316], [5.136, 8.162, 10.025], [8.469, 6.273, 12.45], [7.241, 3.753, 18.96], [3.481, 0.656, 8.479], [4.394, 3.693, 11.754], [1.668, 5.991, 7.749], [4.577, 9.006, 12.453], [1.436, 3.488, 6.45], [9.688, 7.142, 13.121], [0.051, 9.784, 16.301], [7.749, 8.847, 9.01], [2.344, 3.046, 14.336], [5.041, 1.369, 10.465], [10.384, 8.228, 10.317], [9.06, 3.06, 6.796], [9.16, 4.525, 7.44], [2.323, 1.757, 8.667], [10.304, 4.279, 11.18], [4.103, 5.075, 12.548], [1.165, 7.182, 10.538], [2.502, 4.258, 5.437], [5.231, 5.897, 5.659], [8.847, 7.808, 9.793], [8.923, 4.672, 12.075], [0.892, 1.212, 9.188], [1.892, 6.64, 9.229], [4.189, 7.924, 11.351], [1.526, 4.138, 13.454], [6.396, 6.218, 6.803], [10.064, 8.663, 13.532], [6.425, 4.864, 7.74], [9.197, 1.808, 7.829], [9.504, 5.828, 16.29], [5.918, 7.503, 7.659], [6.14, 3.351, 7.163], [2.119, 2.193, 7.114], [5.834, 2.175, 8.233], [2.914, 2.796, 9.775], [3.899, 4.96, 6.086], [2.485, 7.846, 11.252], [10.445, 3.09, 5.855], [4.702, 3.563, 6.414], [9.92, 8.694, 15.197], [3.029, 1.409, 12.092], [0.422, 5.773, 10.991], [0.882, 3.489, 12.105], [4.607, 6.385, 11.782], [3.833, 2.308, 11.065], [2.528, 5.296, 12.921], [9.093, 0.832, 10.481], [7.493, 2.953, 6.281], [2.132, 6.292, 20.267], [8.105, 7.064, 11.054], [7.371, 1.155, 12.663], [8.601, 2.473, 15.879], [9.209, 6.753, 8.647], [0.376, 6.528, 6.829], [5.028, 0.92, 8.897], [0.284, 0.747, 15.65], [9.854, 1.72, 9.312], [5.696, 10.062, 8.397], [9.309, 6.097, 7.199], [1.32, 4.409, 7.81], [2.181, 4.739, 19.771], [7.305, 10.145, 22.745], [7.438, 8.694, 18.853], [2.051, 2.41, 24.511], [5.555, 3.781, 23.036], [9.453, 2.899, 18.542], [7.223, 7.625, 15.945], [3.807, 6.365, 24.138], [2.122, 8.79, 20.887], [2.055, 3.78, 23.038], [5.904, 6.534, 15.016], [9.054, 9.031, 23.038], [5.569, 8.699, 20.869], [5.557, 5.219, 24.562], [7.27, 2.267, 20.382], [0.201, 7.514, 20.42], [7.303, 7.619, 22.554], [0.307, 6.366, 24.138], [0.302, 7.618, 22.554], [9.054, 7.661, 24.511], [5.366, 6.301, 19.975], [2.074, 10.15, 19.09], [5.556, 10.47, 24.561], [0.246, 2.294, 20.271], [5.244, 2.938, 17.503], [8.94, 6.214, 20.801], [0.237, 4.684, 14.28], [2.052, 7.66, 24.513], [0.257, 9.202, 19.352], [2.054, 9.03, 23.04], [7.306, 6.366, 24.137], [3.799, 7.618, 22.555], [3.217, 10.483, 14.74], [0.305, 1.117, 24.136], [0.305, 10.144, 22.748], [10.378, 2.365, 16.912], [5.456, 3.512, 20.761], [9.125, 1.073, 20.619], [9.031, 3.583, 20.923], [0.301, 2.368, 22.552], [5.344, 5.404, 16.622], [2.311, 3.593, 20.943], [9.087, 4.88, 19.231], [7.235, 7.35, 20.393], [9.055, 10.469, 24.562], [3.798, 2.368, 22.552], [5.558, 4.779, 18.582], [0.306, 4.895, 22.748], [2.055, 10.468, 24.562], [0.666, 4.314, 19.394], [5.552, 2.411, 24.507], [1.958, 1.087, 20.597], [3.831, 7.625, 20.443], [2.058, 5.218, 24.563], [3.805, 1.117, 24.136], [9.052, 2.411, 24.507], [3.805, 4.894, 22.748], [5.552, 7.66, 24.51], [9.055, 3.782, 23.036], [4.66, 8.029, 14.973], [7.306, 1.117, 24.134], [3.804, 10.144, 22.748], [5.62, 0.993, 20.531], [10.114, 6.716, 18.668], [5.554, 9.032, 23.037], [3.908, 2.076, 20.434], [7.3, 2.37, 22.551], [3.688, 0.902, 18.765], [8.938, 10.078, 19.306], [9.056, 5.22, 24.562], [8.914, 8.746, 20.909], [7.306, 4.897, 22.746], [0.924, 3.989, 16.631], [5.943, 0.138, 16.466], [1.464, 9.297, 16.929], [6.045, 2.513, 14.912], [3.46, 4.42, 18.838], [7.402, 0.963, 18.666], [8.659, 7.45, 17.196], [7.534, 6.161, 18.518], [5.5, 10.077, 18.722], [0.622, 1.129, 18.442], [9.266, 9.627, 17.295], [7.284, 6.032, 13.508], [1.629, 0.928, 13.562], [4.232, 3.577, 15.614], [3.669, 8.735, 18.797], [1.651, 6.412, 15.7], [6.781, 1.868, 16.78], [4.803, 4.99, 14.022], [2.502, 8.349, 15.139], [5.174, 10.175, 14.17], [8.036, 2.92, 13.767], [9.816, 1.626, 13.01]]}, "structure_after_r2SCAN": {"cell_angstrom": [10.5, 10.5, 30.0], "elements": "Si O O Si Si O O O O Si O O O Si O Si O Si O O O O Si O Si Si Si Si O O Si O O O Si Si Si Si O O O O Si O O O Si O O O O O O O O Si O O O O O O O O O Si O Si O Si O Si O O O Hf O O Hf O Hf Hf Hf O O Hf Hf O Hf O O O Hf O Hf O O O O O Hf Hf O O Hf O Hf O O O O O O Hf Hf O O Hf O O O O O Hf O Hf O O O Hf O Hf O O O Hf Hf O O Hf O O O O O O O O O Zr O Sm O O O Sm Sm O O Zr O Sm Sm Sm O", "tags": "011110101110101011011100011100110011010010000101001111111101111000100001212211212121211222211211112122212211112111122122121122222212211212112121111111111111111111111", "positions_angstrom": [[6.169, 8.598, 8.818], [8.863, 9.712, 12.619], [9.898, 3.285, 9.894], [8.616, 0.747, 12.047], [0.486, 5.377, 15.752], [3.147, 6.063, 7.059], [0.934, 9.22, 13.099], [7.966, 6.501, 6.316], [5.122, 8.171, 9.995], [8.361, 6.259, 12.336], [7.249, 4.021, 18.558], [3.481, 0.656, 8.479], [4.478, 3.896, 11.6], [1.668, 5.991, 7.749], [4.415, 9.226, 12.298], [1.436, 3.488, 6.45], [9.497, 7.195, 13.039], [0.022, 9.941, 16.051], [7.749, 8.847, 9.01], [2.227, 3.177, 14.184], [5.084, 1.429, 10.435], [10.343, 8.25, 10.309], [9.06, 3.06, 6.796], [9.16, 4.525, 7.44], [2.323, 1.757, 8.667], [10.266, 4.31, 11.081], [4.05, 5.193, 12.496], [1.135, 7.212, 10.51], [2.502, 4.258, 5.437], [5.231, 5.897, 5.659], [8.823, 7.817, 9.769], [8.88, 4.713, 11.9], [0.892, 1.212, 9.188], [1.892, 6.64, 9.229], [4.137, 8.034, 11.306], [1.445, 4.275, 13.327], [6.396, 6.218, 6.803], [9.928, 8.727, 13.362], [6.425, 4.864, 7.74], [9.197, 1.808, 7.829], [9.525, 5.684, 16.416], [5.918, 7.503, 7.659], [6.14, 3.351, 7.163], [2.119, 2.193, 7.114], [5.834, 2.175, 8.233], [2.895, 2.761, 9.83], [3.899, 4.96, 6.086], [2.449, 7.891, 11.2], [10.445, 3.09, 5.855], [4.702, 3.563, 6.414], [10.003, 8.702, 15.042], [3.406, 1.585, 12.284], [0.38, 5.806, 10.94], [0.822, 3.509, 12.027], [4.606, 6.56, 11.87], [3.953, 2.432, 11.062], [2.441, 5.386, 12.695], [9.023, 0.83, 10.412], [7.493, 2.953, 6.281], [2.057, 6.622, 19.891], [7.997, 7.075, 10.968], [7.115, 1.216, 12.466], [8.419, 2.728, 15.592], [9.209, 6.753, 8.647], [0.376, 6.528, 6.829], [5.028, 0.92, 8.897], [0.146, 0.872, 15.324], [9.854, 1.72, 9.312], [5.696, 10.062, 8.397], [9.309, 6.097, 7.199], [1.32, 4.409, 7.81], [2.095, 5.085, 19.353], [7.226, 10.481, 22.351], [7.416, 8.936, 18.438], [1.973, 2.746, 24.117], [5.477, 4.117, 22.642], [9.438, 3.175, 18.198], [7.385, 7.634, 15.422], [3.728, 6.701, 23.744], [2.09, 9.129, 20.526], [1.976, 4.116, 22.644], [5.798, 6.66, 14.81], [8.976, 9.367, 22.644], [5.5, 9.026, 20.473], [5.479, 5.555, 24.168], [7.23, 2.56, 19.995], [0.14, 7.801, 20.064], [7.225, 7.955, 22.16], [0.228, 6.702, 23.744], [0.224, 7.954, 22.16], [8.976, 7.997, 24.117], [5.31, 6.6, 19.736], [1.986, 10.405, 18.726], [5.478, 10.806, 24.167], [0.141, 2.602, 19.904], [5.101, 3.188, 17.436], [8.91, 6.519, 20.385], [0.198, 4.899, 14.168], [1.973, 7.996, 24.119], [0.181, 9.522, 19.102], [1.976, 9.366, 22.646], [7.228, 6.702, 23.743], [3.721, 7.954, 22.161], [2.949, 10.633, 14.575], [0.226, 1.453, 23.742], [0.226, 10.48, 22.354], [10.21, 2.505, 16.557], [5.373, 3.87, 20.336], [9.043, 1.383, 20.289], [8.963, 3.905, 20.526], [0.222, 2.704, 22.158], [5.247, 5.722, 16.491], [2.274, 3.958, 20.526], [9.049, 5.179, 18.749], [7.195, 7.647, 20.042], [8.976, 10.805, 24.168], [3.72, 2.704, 22.158], [5.561, 5.075, 18.4], [0.228, 5.231, 22.354], [1.977, 10.804, 24.168], [0.582, 4.683, 19.0], [5.474, 2.747, 24.113], [1.874, 1.442, 20.198], [3.765, 7.926, 20.077], [1.979, 5.554, 24.169], [3.727, 1.453, 23.742], [8.974, 2.747, 24.113], [3.727, 5.23, 22.354], [5.474, 7.996, 24.116], [8.977, 4.118, 22.642], [4.64, 8.17, 14.789], [7.227, 1.453, 23.74], [3.726, 10.48, 22.354], [5.518, 1.346, 20.147], [10.035, 7.145, 18.286], [5.476, 9.368, 22.643], [3.814, 2.39, 20.008], [7.222, 2.706, 22.157], [3.538, 1.197, 18.36], [8.884, 10.39, 18.953], [8.978, 5.556, 24.168], [8.792, 9.067, 20.542], [7.227, 5.233, 22.352], [1.061, 3.946, 16.399], [5.87, 0.419, 16.122], [1.414, 9.512, 16.725], [5.745, 2.739, 14.703], [3.318, 4.797, 18.334], [7.37, 1.258, 18.315], [8.563, 7.719, 16.912], [7.414, 6.449, 18.198], [5.413, 10.336, 18.33], [0.404, 1.297, 18.095], [9.185, 9.842, 16.965], [7.169, 5.809, 13.318], [1.456, 1.077, 13.264], [3.649, 4.044, 15.887], [3.559, 8.979, 18.417], [1.744, 6.366, 15.708], [6.576, 2.207, 16.457], [4.58, 5.116, 14.018], [2.474, 8.446, 14.851], [4.982, 10.81, 13.789], [7.686, 3.203, 13.484], [9.552, 1.793, 12.837]]}, "notes_on_the_results": {"known_limit": "Where our DFT code holds a lanthanide's 4f shell in the core, it uses pslibrary's PAW files with an added f projector. That projector was set by agreement with VASP, so a repeat in VASP isn't wholly independent. "}, "run_times": ["melt and quench of 2 cells with the learned potential PET-MAD, 64 runs (165 atoms): 2,221 to 6,675 s each on 4 vCPUs (AMD EPYC, Intel Xeon).", "r²SCAN relaxation in our DFT code, 128 runs (165 atoms): 161 to 1,222 s each on 16 vCPUs (AMD EPYC, Intel Xeon).", "HSE06 single point in our DFT code, 4 runs (165 atoms): 526 to 1,057 s each on 16 vCPUs (AMD EPYC, Intel Xeon)."]}